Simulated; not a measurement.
{"formula": "K2TiP2", "space_group": "Ibam", "property": "band gap under pressure", "method": {"name": "r²SCAN+rVV10, from cells of slightly less and more volume with the shape and atoms relaxed, at 0 K", "program": "dft", "known_error": "In our tests of r²SCAN on nine mostly stiff crystals without moments, the gap's dE/d ln V was on average 1.0 eV from the measured one and its dE/dP 7 meV per GPa, though a soft crystal's error per GPa can be many times that."}, "caution": "Some of these results are doubtful; see the notes after them.", "structure": {"cell": {"a": 7.025, "b": 12.925, "c": 6.33}, "sites": [["K", "8j", 0.1466, 0.3479, 0], ["Ti", "4a", 0, 0, 0.25], ["P", "8j", 0.1807, 0.0969, 0]], "relaxed_in": "r²SCAN+rVV10", "starting_structure": "a calculated one from the Alexandria database"}, "values": {"gap_slope_with_pressure_meV_per_GPa": -0.4, "gap_slope_with_log_volume_eV": 0.01, "least_direct_gap_slope_with_log_volume_eV": 0.06, "hydrostatic_bulk_modulus_GPa": 28.3}, "ground_state": {"method": "r²SCAN+rVV10", "program": "dft", "energy_above_hull_meV_per_atom": 3, "band_gap_eV": 0.66, "magnetic_order": "none"}, "notes_on_the_results": {"notes": ["With 2% less and more volume (steps of 0.02 in ln V), and the shape and atoms relaxed, the pressure changes by +0.60 and −0.53 GPa, which is a bulk modulus of 28.3 GPa. Each 1% of volume changes a by 0.46%, b by 0.33% and c by 0.21%.", "The r²SCAN+rVV10 gap changes by 0 meV when squeezed and by 0 meV when stretched, so dE/d ln V is 0.01 eV and dE/dP is −0.4 meV per GPa.", "The least direct gap changes by −1 meV when squeezed and by +2 meV when stretched, so its dE/d ln V is 0.06 eV and its dE/dP is −2.2 meV per GPa.", "A slope of under 1 eV in the volume is within the method's error, so even its sign is unsure.", "The remaining notes are on the crystal's structure and ground state.", "At its size, the gap in r²SCAN+rVV10 is typically 20 to 40% too narrow, by our tests, and can be under half the real one."]}, "run_times": {"this_property": ["r²SCAN+rVV10 relaxation in a fixed cell, 6 runs (10 atoms, 128 k-points): from 8 s (2 steps) to 19 s (3 steps) on 16 vCPUs (Intel Xeon), summing to 77 s.", "r²SCAN+rVV10 single point with band energies (10 atoms, 75 k-points, bands at 37 k-points): 21 s on 4 vCPUs (Intel Xeon).", "r²SCAN+rVV10 single point with band energies, 2 runs (10 atoms, 75 k-points, bands at 38 k-points): 6 to 7 s each on 16 vCPUs (Intel Xeon).", "Together these used 25 vCPU-minutes."]}}